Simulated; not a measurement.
{"formula": "K4(O2)F6", "space_group": "P-1", "property": "band gap", "method": {"name": "HSE06, without phonons or spin–orbit coupling, but for the values that name the coupling", "program": "dft", "known_error": "In our tests on 150 semiconductors to which it gave 1 to 4 eV, HSE06 missed the measured gap by 0.3 eV on average, and was up to about 1 eV too narrow in ionic ones."}, "notes": ["Coordinates of k are in the reciprocal axes of the conventional cell."], "structure": {"cell": {"a": 5.297, "b": 6.518, "c": 8.037, "alpha": 65.9, "beta": 90.21, "gamma": 68.06}, "sites": [["K", "2i", 0.0512, 0.415, 0.2566], ["K", "2i", 0.3309, 0.8699, 0.9187], ["O", "2i", 0.474, 0.5788, 0.4278], ["F", "2i", 0.1396, 0.1842, 0.0537], ["F", "2i", 0.2554, 0.2698, 0.6138], ["F", "2i", 0.4597, 0.5538, 0.7652]], "relaxed_in": "r²SCAN", "starting_structure": "a calculated one from the Alexandria database"}, "values": {"band_gap_eV": 1.42, "gap_type": "indirect", "valence_top_at": "zone-boundary point k = (0, 0.5, 0.5)", "conduction_bottom_at": "zone-boundary point k = (0.5, 0, 0)", "least_direct_gap_eV": 1.47, "least_direct_gap_at": "zone-boundary point k = (0.5, 0, 0)", "band_gap_with_spin_orbit_eV": 1.42}, "ground_state": {"method": "r²SCAN", "program": "dft", "energy_above_hull_meV_per_atom": 72, "band_gap_eV": 0.44, "magnetic_order": "none"}, "notes_on_the_results": {"notes": ["Spin–orbit coupling doesn't change the gap in r²SCAN on this structure, and so is taken not to change HSE06's."]}, "run_times": {"this_property": ["HSE06 single point with band energies (12 atoms, 60 k-points, bands at 6 k-points): 9 s on 16 vCPUs (AMD EPYC).", "r²SCAN+SOC single point with band energies (12 atoms, 60 k-points, with a search for the band edges over many further k-points): 7 s on 16 vCPUs (AMD EPYC).", "Together these used 4.3 vCPU-minutes.", "Of these, the runs added for a study of the band edges with spin–orbit coupling (methods run: r²SCAN+SOC) used 1.9 vCPU-minutes.", "A calculation may also rest on runs that weren't added for it."]}}